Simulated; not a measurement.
{"formula": "C8H14CaN4O8S2", "space_group": "P-1", "property": "refractive index and optical absorption", "method": {"name": "r²SCAN+rVV10 by independent particles, moved to HSE06's gap, without excitons, local fields, phonons or spin–orbit coupling", "program": "dft", "known_error": "In our tests on three crystals of molecules or rare-gas atoms the refractive index was 6 to 9% too high, partly because their relaxed cells are denser than the measured ones."}, "notes": ["Local fields, which are strong in a molecule or a molecular ion, would lower the index most along its bonds, and can halve the birefringence, though they hardly changed a carbonate's.", "The onsets rest on HSE06's gap, which is too narrow in such crystals, and leave out excitons, which lower a real edge and so take back much of that error, or reverse it. In our two tests, that gap lay 0.3 and 0.4 eV above the measured edge of absorption.", "Coordinates of k are in the reciprocal axes of the conventional cell.", "The remaining notes are on the crystal's structure and ground state.", "In a crystal of molecules, the gap in r²SCAN+rVV10 was typically 35 to 45% narrower than by G₀W₀ in our tests."], "values": {"refractive_index_at_long_wavelengths": 1.81, "electronic_permittivity": 3.27, "refractive_index_at_589_nm": 1.86, "refractive_index_at_589_nm_by_polarisation": {"at 39° from b": 1.57, "at 39° from c": 1.98, "at 54° from b": 2.01}, "birefringence_at_long_wavelengths": 0.385, "birefringence_at_589_nm": 0.435, "abbe_number": 20, "onset_of_direct_absorption_at_1_per_μm_eV": 4.17, "onset_above_band_gap_eV": 0.05, "onset_of_direct_absorption_at_10_per_μm_eV": 4.19, "direct_absorption_at_589_nm_per_μm": 0, "efficiency_of_an_ideal_solar_cell_0.5_μm_thick_by_direct_absorption_percent": 0.0}, "structure": {"cell": {"a": 8.229, "b": 8.974, "c": 10.433, "alpha": 77.25, "beta": 85.99, "gamma": 71.57}, "sites": [["Ca", "2i", 0.0485, 0.2425, 0.2915], ["C", "2i", 0.2603, 0.444, 0.9917], ["C", "2i", 0.315, 0.5001, 0.8651], ["C", "2i", 0.3628, 0.3061, 0.0733], ["C", "2i", 0.3578, 0.1703, 0.6885], ["C", "2i", 0.3885, 0.9151, 0.4415], ["C", "2i", 0.4025, 0.3453, 0.4845], ["C", "2i", 0.4137, 0.7126, 0.0937], ["C", "2i", 0.4434, 0.7711, 0.5336], ["O", "2i", 0.0353, 0.1767, 0.0851], ["O", "2i", 0.0353, 0.514, 0.288], ["O", "2i", 0.067, 0.9753, 0.6544], ["O", "2i", 0.0713, 0.7225, 0.4967], ["O", "2i", 0.2304, 0.614, 0.7792], ["O", "2i", 0.252, 0.0299, 0.4459], ["O", "2i", 0.3243, 0.2375, 0.1852], ["O", "2i", 0.3413, 0.4808, 0.4093], ["N", "2i", 0.3078, 0.308, 0.597], ["N", "2i", 0.4742, 0.7646, 0.9747], ["N", "2i", 0.4821, 0.4191, 0.8303], ["N", "2i", 0.4934, 0.9373, 0.3335], ["H", "2i", -0.016, 0.6155, 0.227], ["H", "2i", 0.0605, 0.8079, 0.9717], ["H", "2i", 0.0539, 0.819, 0.4272], ["H", "2i", 0.1191, 1.0004, 0.7247], ["H", "2i", 0.1142, 0.0712, 0.0786], ["H", "2i", 0.1404, 0.5232, 0.3193], ["H", "2i", 0.1438, 0.9868, 0.577], ["H", "2i", 0.1331, 0.5036, 0.0232], ["H", "2i", 0.1757, 0.6447, 0.4732], ["H", "2i", 0.1919, 0.3886, 0.6107], ["H", "2i", 0.3654, 0.7456, 0.6183], ["H", "2i", 0.3999, 0.8714, 0.9203], ["H", "2i", 0.4492, 0.0457, 0.2672], ["H", "2i", 0.471, 0.5382, 0.2598], ["S", "2i", 0.2171, 0.8061, 0.1471], ["S", "2i", 0.2415, 0.1371, 0.826]], "relaxed_in": "r²SCAN+rVV10", "starting_structure": "a measured one from the Crystallography Open Database"}, "ground_state": {"method": "r²SCAN+rVV10", "program": "dft", "energy_above_hull_meV_per_atom": 95, "magnetic_order": "none"}, "notes_on_the_results": {"notes": ["Every transition is moved up by 0.77 eV, which makes the least direct gap 4.17 eV, as in HSE06. The band gap in HSE06 is 4.12 eV, and without phonons nothing is absorbed between the two.", "The transition across r²SCAN+rVV10's least direct gap, at a point near k = (0, 0.33, 0.5), is weak: its Kane energy 2|p|²/m is 0.50 eV, as a mean over polarisations. The first transition at that point whose mean Kane energy is 1 eV or more lies 0.93 eV higher. But absorption is strong just above that gap, so the transition across the least direct gap doesn't describe the edge.", "Some polarisation reaches 1 per μm at 4.17 eV, and at 4.37 eV all of them do, a spread of 0.20 eV. The first polarisation lies at 48° from c and the last at 41° from b, 85° apart.", "Up to 11 eV, the mean ε₂, smoothed by 0.1 eV, has peaks of 3.6 at 5.3 eV, 2.7 at 6.3 eV, 2.0 at 7.1 eV and 2.2 at 9.2 eV.", "The remaining notes are on the crystal's structure and ground state.", "Its volume ends 5% smaller than in the measured structure from which it began. The calculation leaves out thermal and zero-point expansion."]}, "run_times": {"this_property": ["HSE06 single point with band energies (74 atoms, 8 k-points, bands at 6 k-points): 36 s on 32 vCPUs (Intel Xeon).", "r²SCAN+rVV10 single point with independent-particle optics (74 atoms, 32 k-points, 321 bands, k·p interpolation between the k-points): 60 s on 16 vCPUs (AMD EPYC).", "r²SCAN+rVV10 single point with independent-particle optics (74 atoms, 32 k-points, 1 k-point for the optics, 113 empty bands): 73 s on 16 vCPUs (Intel Xeon).", "Together these used 55 vCPU-minutes."]}}